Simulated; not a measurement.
{"formula": "SiP2", "space_group": "Pnma", "property": "band gap under pressure", "method": {"name": "r²SCAN+rVV10, from cells of slightly less and more volume with the shape and atoms relaxed, at 0 K", "program": "dft", "known_error": "In our tests of r²SCAN on nine mostly stiff crystals without moments, the gap's dE/d ln V was on average 1.0 eV from the measured one and its dE/dP 7 meV per GPa, though a soft crystal's error per GPa can be many times that."}, "notes": ["Its molecules, chains or layers are only weakly bound to one another, so the modulus, and any slope per GPa, is rough.", "The remaining notes are on the crystal's structure and ground state.", "The gap in r²SCAN+rVV10 is typically 20 to 30% too narrow, by our tests."], "structure": {"cell": {"a": 10.166, "b": 3.435, "c": 14.132}, "sites": [["Si", "4c", 0.1234, 0.25, 0.1557], ["Si", "4c", 0.1603, 0.25, 0.7692], ["P", "4c", 0.0062, 0.25, 0.884], ["P", "4c", 0.0903, 0.25, 0.6125], ["P", "4c", 0.2051, 0.25, 0.3041], ["P", "4c", 0.2935, 0.25, 0.0514]], "relaxed_in": "r²SCAN+rVV10", "starting_structure": "a calculated one from the Materials Cloud three-dimensional crystals database, as copied in the data set Massive Atomic Diversity"}, "values": {"gap_slope_with_pressure_meV_per_GPa": -90.0, "gap_slope_with_log_volume_eV": 2.35, "least_direct_gap_slope_with_log_volume_eV": 1.45, "hydrostatic_bulk_modulus_GPa": 26.1}, "measured": ["Measured on SiP2 (phase not stated): bulk modulus 128.4 GPa (298 K)."], "ground_state": {"method": "r²SCAN+rVV10", "program": "dft", "energy_above_hull_meV_per_atom": 18, "band_gap_eV": 1.51, "magnetic_order": "none"}, "notes_on_the_results": {"notes": ["With 2% less and more volume (steps of 0.02 in ln V), and the shape and atoms relaxed, the pressure changes by +0.57 and −0.47 GPa, which is a bulk modulus of 26.1 GPa. Each 1% of volume changes a by 0.34%, b by 0.08% and c by 0.58%.", "The r²SCAN+rVV10 gap changes by −49 meV when squeezed and by +45 meV when stretched, so dE/d ln V is 2.35 eV and dE/dP is −90.0 meV per GPa.", "The least direct gap changes by −31 meV when squeezed and by +27 meV when stretched, so its dE/d ln V is 1.45 eV and its dE/dP is −55.4 meV per GPa.", "The remaining notes are on the crystal's structure and ground state.", "The crystal lies 18 meV per atom above another structure of this formula, a measured one (COD 8104412) in space group Pa-3, whose strongest bonds, judged by their lengths, form a three-dimensional network."]}, "run_times": {"this_property": ["r²SCAN+rVV10 relaxation in a fixed cell, 8 runs (24 atoms, 84 k-points): from 12 s (2 steps) to 31 s (6 steps) on 16 vCPUs (AMD EPYC), summing to 2.6 min.", "r²SCAN+rVV10 single point with band energies, 3 runs (24 atoms, 20 k-points): from 7 s (bands at 32 k-points) to 14 s (bands at 54 k-points) on 16 vCPUs (AMD EPYC), summing to 30 s.", "Together these used 49 vCPU-minutes."]}}